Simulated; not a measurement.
{"formula": "Li4RuSiO6", "space_group": "C2", "property": "magnetic ground state among collinear orders", "method": {"name": "r²SCAN", "program": "dft", "known_error": "On insulators without a U in our tests, it told rightly whether a magnet has a net moment or is an antiferromagnet in 124 of 135, missed measured ordered moments by 0.4 μB on average, and gave an order to 9 of 22 that really have none. Its competing phases and elements may have used any of our builds. Put on one zero, their energies agreed within 0.13 meV per atom in nine of ten, but about one magnetic run in fifty ended in another state."}, "notes": ["The moments are spins alone, and a site's is that within a sphere whose radius is about 0.4 of its atom's shortest bond. That holds only a third to three quarters of a 4d or 5d ion's spin.", "A label such as O1 counts that element's sites, in the structure's order."], "caution": "Some of these results are doubtful; see the notes after them.", "structure": {"cell": {"a": 4.973, "b": 8.613, "c": 4.993, "beta": 109.73}, "sites": [["Li", "2a", 0, 0, 0], ["Li", "2a", 0, 0.3273, 0], ["Li", "2a", 0, 0.6552, 0], ["Li", "2b", 0, 0.1624, 0.5], ["Ru", "2b", 0, 0.8289, 0.5], ["Si", "2b", 0, 0.4949, 0.5], ["O", "4c", 0.2131, 0.647, 0.7222], ["O", "4c", 0.2237, 0.4894, 0.284], ["O", "4c", 0.2322, 0.35, 0.721]], "relaxed_in": "r²SCAN", "starting_structure": "a calculated one from the Open Quantum Materials Database"}, "values": {"magnetic_order": "ferromagnetic", "kind_of_order_is_decided_in_this_method": false, "net_moment_μB_per_formula_unit": 2.0, "magnetisation_T": 0.23, "site_moments_μB": {"Ru": 1.16, "O1": 0.06, "O2": 0.07, "O3": 0.06}, "list_of_orders": [{"order": "parallel spins", "energy_meV_per_magnetic_atom": 0}, {"order": "spins opposed in none of the Ru–Ru pairs at 4.97 Å, all at 4.99 Å and all at 5.74 Å", "energy_meV_per_magnetic_atom": 0.1}, {"order": "spins opposed in 2/3 of the Ru–Ru pairs at 4.97 Å, all at 4.99 Å and none at 5.74 Å", "energy_meV_per_magnetic_atom": 3.1}, {"order": "spins opposed in 2/3 of the Ru–Ru pairs at 4.97 Å, all at 4.99 Å and half at 5.74 Å", "energy_meV_per_magnetic_atom": 3.3}]}, "ground_state": {"method": "r²SCAN", "program": "dft", "energy_above_hull_meV_per_atom": 55}, "notes_on_the_results": {"notes": ["By their coarse meshes of k-points, the list's energies can be several meV off.", "The magnetic order is undecided, since the lowest states are too close to rank with confidence. One of them has opposed spins and no net moment, and the values are for another.", "This is the lowest state found from eight collinear starts. The list's distances and energies, per Ru, are from rougher runs with fewer k-points, on the structure relaxed from parallel spins. With the full k-points, and relaxed only where that promised a gain, the best other state lies 0.1 meV per Ru higher. The gap depends on the order: in r²SCAN and on the same k-points, another state, with opposed spins and no net moment, has a gap that is 0.14 eV wider. In the rougher runs, an opposed order at +3.3 meV per Ru has a gap in r²SCAN that is 0.20 eV wider than parallel spins'. The list leaves out further states, from +3.6 up.", "Without a U, the gap in r²SCAN of a compound with moments on an open d shell can be several times too narrow.", "The ground state leaves out spin–orbit coupling, which is strong on Ru, and can change or remove the moments, and with them the order and any gap."]}}